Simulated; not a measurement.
{"material": "AlN with Zn on 4.17% of the cation sites and Zr on 4.17% of the cation sites, stress-free", "series": ["AlN with 2 X on cation sites and 2 Zr on cation sites, in a cell of 48 formula units, stress-free: the element X changes", "AlN with 2 Zn on cation sites and 2 X on cation sites, in a cell of 48 formula units, stress-free: the element X changes", "Wurtzites with 2 Zn on cation sites and 2 Zr on cation sites, in a cell of 48 formula units, stress-free: the host changes", "AlN with n Zn on cation sites and n Zr on cation sites, in a cell of 48 formula units, stress-free: the number n changes"], "method": "Plane-wave PAW DFT in our DFT code, with static nuclei, in a neutral periodic cell of 48 formula units, Al44Zn2Zr2N48. Structures were searched with the learned potential PET-MAD, which also proposed the steps, and relaxed on r²SCAN+rVV10's forces at the k-point (¼, ¼, ¼). Values in r²SCAN, PBEsol and LDA are each relaxed again in that functional, on its own lattice, and HSE06's are single points on the r²SCAN+rVV10 structures. Energies, gaps and charges are taken on four k-points that include Γ, after a search for lower electronic states, which also tries spin in the main method, and in the others if the gap is narrow. A gap is between the last filled and the first empty level there, a defect's included. The smooth cutoff is centred at 570 eV, or 510 eV in HSE06. The cell's size and c/a are free, and it keeps its hexagonal shape. The cations are in one fixed quasi-random arrangement. Coordinations are Hoppe's effective ones, with their weighted bond lengths. The dopants' and vacancies' sites aren't searched again in the reversed state, so it can differ in energy. Uniform reversal is a climbing elastic band on which the columns of atoms along c are held in step. The atoms are otherwise free. A barrier is its top over the starting state. That top wasn't tested for a second unstable direction, so a lower way may lie beside it. The polarisation is half the charge that a reversal moves along c, by Berry phases. Those phases, and the images' and the reversed state's energies, are at (¼, ¼, ¼). The steepest slope is the field along c at which the band's own path would run downhill throughout. Nothing is relaxed in a field, so it only estimates the intrinsic coercive field. Real films switch by nuclei and moving walls, at lower fields. The free path holds no atoms, and its barrier depends on the cell's size. It was searched with PET-MAD, on which its way between the saddles rests. The other methods have only the saddle that is highest in the main one.", "known_errors": ["The checks against measurements give mean differences, for r²SCAN+rVV10 unless another method is named. Our marks were set beforehand. A value's is in brackets, and changes between compositions or stresses have to be within 50% of their size, with 80% going the right way.", "The polarisation, against the remanent one of AlScN, AlBN, AlYN, AlGdN, GaScN and ZnMgO films: 7% off on 15 values (mark 10%); the changes are 37% off; 6 of 6 go the right way. This met our marks.", "The steepest slope of a uniform reversal's energy against its polarisation, in stress-free cells, against alloy films' coercive fields: 4.0 times as large on 9 values (mark 50%). This missed our marks. In clamped AlScN it's 6 times. Films switch by nuclei and moving walls.", "That slope's relative changes, against those of coercive fields: the changes are 39% off; 12 of 14 go the right way. This met our marks.", "Barriers have no measured values. Other dopants weren't checked, nor the effects of vacancies.", "VASP's r²SCAN+rVV10 differs by 1% on 6 barriers (of 228 meV per formula unit on average).", "In undoped crystals, on 24 barriers (of 409 meV per formula unit on average), the differences from the RPA are 3% for r²SCAN+rVV10, 4% for r²SCAN, 8% for PBEsol, 4% for LDA and 2% for HSE06.", "The free path is searched twice, the second time harder, and the lower sound one is kept. ", "Our DFT code warns that the Berry phases' mesh is coarse, but 2×2×4 k-points changed 7 polarisations by 0.2% at most.", "Another quasi-random arrangement of the dopants changed 12 uniform barriers by 4% on average, and 19 meV per formula unit at most."], "starting_state": {"r²SCAN+rVV10": {"a_A": 3.133, "c_A": 4.997, "c_over_a": 1.595, "mean_u": 0.3827, "least_and_most_buckling_of_a_column_A": [0.48, 0.62], "volume_per_cation_site_A3": 21.23, "by_element": {"Al": {"coordination": 4.0, "bond_A": 1.892, "bader_charge_e": 2.5}, "Zn": {"coordination": 4.0, "bond_A": 2.029, "bader_charge_e": 1.09}, "Zr": {"coordination": 4.0, "bond_A": 2.049, "bader_charge_e": 2.31}, "N": {"coordination": 3.9, "bond_A": 1.9, "bader_charge_e": -2.43}}}, "gap_eV": {"r²SCAN+rVV10": 3.95, "HSE06": 4.84}}, "uniform_reversal": {"by the layered hexagonal structure": {"motion": "Each buckled layer flattens, and buckles the other way.", "barrier_meV_per_formula_unit": {"r²SCAN+rVV10": 208.8, "r²SCAN": 217.8, "PBEsol": 175.6, "LDA": 174.9, "HSE06": 205.0}, "polarisation_uC_per_cm2": {"r²SCAN+rVV10": 131.1, "r²SCAN": 130.9, "PBEsol": 130.0, "LDA": 132.1}, "steepest_slope_as_a_field_there_and_back_MV_per_cm": {"r²SCAN+rVV10": [28.0, 28.0], "r²SCAN": [28.7, 28.7], "PBEsol": [24.1, 24.2], "LDA": [24.5, 24.5]}, "reversed_state's_energy_meV_per_formula_unit": {"r²SCAN+rVV10": 2.8, "r²SCAN": 2.8, "PBEsol": 2.7, "LDA": 2.7}, "r²SCAN+rVV10": {"anions'_mean_travel_against_the_cations_A": 1.17, "effective_charge_of_an_anion_over_that_travel_e": -2.97, "images": {"charge_switched_uC_per_cm2": [0.0, 8.3, 21.2, 40.6, 67.8, 103.2, 133.8, 161.0, 195.7, 222.3, 241.1, 253.7, 262.2], "energy_meV_per_formula_unit": [0.0, 15.8, 61.9, 128.2, 186.7, 207.5, 205.2, 208.9, 187.4, 128.7, 64.0, 18.8, 2.8], "largest_force_left_eV_per_A": 0.06}}, "top": {"r²SCAN+rVV10": {"a_A": 3.296, "c_A": 4.274, "c_over_a": 1.297, "mean_u": 0.5246, "least_and_most_buckling_of_a_column_A": [-0.11, -0.08], "volume_per_cation_site_A3": 20.1, "by_element": {"Al": {"coordination": 4.4, "bond_A": 1.933, "bader_charge_e": 2.52}, "Zn": {"coordination": 4.5, "bond_A": 2.059, "bader_charge_e": 1.14}, "Zr": {"coordination": 4.8, "bond_A": 2.085, "bader_charge_e": 2.33}, "N": {"coordination": 4.3, "bond_A": 1.942, "bader_charge_e": -2.46}}}, "gap_eV": {"r²SCAN+rVV10": 3.1, "HSE06": 3.92}}}}, "lowest_free_path_found": {"search": "PET-MAD relaxed 10 paths, towards 1 reversed state. The one that was kept, by its r²SCAN+rVV10 top, began as the route by the layered hexagonal structure, taken by single columns. It has 21 high summits in PET-MAD, of which r²SCAN+rVV10 refined 1.", "barrier_meV_per_formula_unit": {"r²SCAN+rVV10": 84.2, "r²SCAN": 80.6, "PBEsol": 82.5, "LDA": 85.9, "HSE06": 81.2}, "r²SCAN+rVV10": {"barrier_eV_per_cell": 4.04, "barrier_over_the_lowest_uniform_one": 0.4, "columns_at_the_top": {"under a fifth of the way": 14, "on their way": 1, "over four fifths of the way": 9}}, "top": {"r²SCAN+rVV10": {"a_A": 3.139, "c_A": 5.072, "c_over_a": 1.616, "mean_u": 0.479, "least_and_most_buckling_of_a_column_A": [-0.64, 0.65], "volume_per_cation_site_A3": 21.64, "by_element": {"Al": {"coordination": 3.9, "bond_A": 1.887, "bader_charge_e": 2.5}, "Zn": {"coordination": 3.9, "bond_A": 2.025, "bader_charge_e": 1.08}, "Zr": {"coordination": 4.0, "bond_A": 2.049, "bader_charge_e": 2.32}, "N": {"coordination": 3.9, "bond_A": 1.896, "bader_charge_e": -2.43}}}, "gap_eV": {"r²SCAN+rVV10": 3.66, "HSE06": 4.44}}}, "changes": {"from": "AlN, stress-free", "the barrier to uniform reversal by the layered hexagonal structure, in meV per formula unit": {"r²SCAN+rVV10": -17.4, "r²SCAN": -17.0, "PBEsol": -18.9, "LDA": -19.2, "HSE06": -18.6, "methods_agree_on_the_sign": "yes"}, "the barrier on the lowest free path found, in meV per formula unit": {"r²SCAN+rVV10": -10.8, "r²SCAN": -10.8, "PBEsol": -10.0, "LDA": -10.1, "HSE06": -10.8, "methods_agree_on_the_sign": "yes"}, "the polarisation that reverses by the layered hexagonal structure, in μC/cm²": {"r²SCAN+rVV10": -3.9, "r²SCAN": -3.8, "PBEsol": -3.8, "LDA": -3.9, "methods_agree_on_the_sign": "yes"}}, "r²SCAN+rVV10_structure_at_the_top_by_the_layered_hexagonal_structure": {"cell_A": [[9.887, 0.0, 0.0], [0.0, 11.417, 0.0], [0.0, 0.0, 8.549]], "fractional_positions": {"Al": "0.0011 0.0002 0.9651; 0.1671 0.2476 0.9649; 0.0001 0.1668 0.2122; 0.1630 0.4152 0.2041; 0.9988 0.0012 0.4637; 0.1627 0.2477 0.4639; 0.0000 0.1661 0.7165; 0.1606 0.4139 0.7258; 0.9969 0.5006 0.9651; 0.1637 0.7539 0.9641; 0.0038 0.6666 0.2137; 0.1664 0.9184 0.2177; 0.9959 0.4992 0.4639; 0.1635 0.7533 0.4648; 0.0025 0.6652 0.7154; 0.1667 0.9192 0.7108; 0.3317 0.0014 0.9690; 0.4997 0.2470 0.9598; 0.3328 0.1674 0.2171; 0.5033 0.4090 0.2120; 0.5033 0.2441 0.4677; 0.3317 0.1644 0.7107; 0.3349 0.4991 0.9609; 0.4989 0.7554 0.9540; 0.3290 0.6700 0.2043; 0.4968 0.9219 0.2175; 0.4980 0.7568 0.4758; 0.3296 0.6718 0.7252; 0.4987 0.9230 0.7115; 0.6669 0.9993 0.9659; 0.8330 0.2480 0.9642; 0.6674 0.1653 0.2133; 0.8352 0.4115 0.2133; 0.6697 0.9997 0.4631; 0.8343 0.2476 0.4644; 0.6686 0.1639 0.7152; 0.8369 0.4138 0.7152; 0.6665 0.4959 0.9492; 0.8372 0.7527 0.9537; 0.8367 0.9204 0.2136; 0.6725 0.4953 0.4786; 0.8391 0.7535 0.4757; 0.6678 0.6683 0.7119; 0.8347 0.9203 0.7151", "Zn": "0.3314 0.0019 0.4600; 0.5011 0.4106 0.7164", "Zr": "0.3339 0.4985 0.4726; 0.6670 0.6664 0.2191", "N": "0.0000 0.0026 0.2253; 0.1643 0.2514 0.2249; 0.9990 0.1655 0.4778; 0.1534 0.4114 0.4802; 0.0001 0.0011 0.7287; 0.1651 0.2492 0.7292; 0.9995 0.1666 0.9762; 0.1646 0.4165 0.9749; 0.9987 0.5002 0.2242; 0.1662 0.7497 0.2253; 0.0013 0.6642 0.4783; 0.1562 0.9140 0.4749; 0.9985 0.5001 0.7301; 0.1641 0.7523 0.7290; 0.9988 0.6669 0.9759; 0.1637 0.9165 0.9795; 0.3314 0.0019 0.2119; 0.5014 0.2450 0.2273; 0.3311 0.1774 0.4753; 0.5126 0.4096 0.4642; 0.3313 0.9998 0.7395; 0.5012 0.2377 0.7261; 0.3325 0.1696 0.9786; 0.5016 0.4159 0.9857; 0.3311 0.5015 0.2192; 0.4878 0.7556 0.2305; 0.3320 0.6782 0.4823; 0.5091 0.9173 0.4772; 0.3231 0.5046 0.7334; 0.4999 0.7523 0.7245; 0.3338 0.6694 0.9724; 0.5018 0.9170 0.9777; 0.6685 0.9987 0.2245; 0.8345 0.2479 0.2263; 0.6705 0.1640 0.4759; 0.8361 0.4135 0.4773; 0.6687 0.9992 0.7296; 0.8337 0.2490 0.7274; 0.6680 0.1657 0.9777; 0.8323 0.4151 0.9765; 0.6700 0.4896 0.2315; 0.8458 0.7560 0.2320; 0.6671 0.6674 0.4826; 0.8346 0.9180 0.4779; 0.6768 0.5035 0.7222; 0.8359 0.7518 0.7223; 0.6673 0.6675 0.9679; 0.8345 0.9158 0.9762"}}, "run_times": ["one route's r²SCAN+rVV10 relaxations and elastic bands in our DFT code, with starts and steps from PET-MAD (96 atoms): 601 s on 8 vCPUs (AMD EPYC).", "a search for paths with PET-MAD, and its r²SCAN+rVV10 saddles in our DFT code, 2 runs (96 atoms): 5,138 to 6,062 s each on 16 vCPUs (Intel Xeon).", "r²SCAN+rVV10 single points in our DFT code, with a search for lower electronic states and Bader charges (96 atoms): 456 s on 8 vCPUs (Intel Xeon).", "the phases, bands and saddle relaxed again in r²SCAN, in our DFT code, with steps from PET-MAD (96 atoms): 301 s on 8 vCPUs (Intel Xeon).", "r²SCAN single points in our DFT code, with a search for lower electronic states (96 atoms): 587 s on 8 vCPUs (Intel Xeon).", "the phases, bands and saddle relaxed again in PBEsol, in our DFT code, with steps from PET-MAD (96 atoms): 278 s on 8 vCPUs (Intel Xeon).", "PBEsol single points in our DFT code, with a search for lower electronic states (96 atoms): 64 s on 8 vCPUs (Intel Xeon).", "the phases, bands and saddle relaxed again in LDA, in our DFT code, with steps from PET-MAD (96 atoms): 246 s on 8 vCPUs (Intel Xeon).", "LDA single points in our DFT code, with a search for lower electronic states (96 atoms): 64 s on 8 vCPUs (AMD EPYC).", "HSE06 single points in our DFT code, with a search for lower electronic states (96 atoms): 495 s on 16 vCPUs (AMD EPYC).", "r²SCAN+rVV10 single points in our DFT code, with a search for lower electronic states and Berry phases (96 atoms): 445 s on 8 vCPUs (AMD EPYC 9755).", "r²SCAN single points in our DFT code, with a search for lower electronic states and Berry phases (96 atoms): 329 s on 8 vCPUs (Intel Xeon).", "PBEsol single points in our DFT code, with a search for lower electronic states and Berry phases (96 atoms): 174 s on 8 vCPUs (Intel Xeon).", "LDA single points in our DFT code, with a search for lower electronic states and Berry phases (96 atoms): 63 s on 8 vCPUs (Intel Xeon)."]}